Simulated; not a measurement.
{"material": "YNiC2", "space_group": "Amm2 (38)", "method": "Plane-wave PAW DFT in our DFT code, on a perfect, fully ordered crystal, which may really be disordered, or stable only at another pressure or temperature. The main method, r²SCAN, relaxed it at 0 K within its space group, and searched its primitive cell for a lower electronic or magnetic state. Its Fermi surface is in r²SCAN, PBEsol, LAK (the meta-GGA of Lebeda, Aschebrock and Kümmel), HSE06 and r²SCAN with spin–orbit coupling, all from that structure and any moments, with no further search. Spin–orbit coupling is left out unless it's named. The interpolated bands were cut into sheets at a row of energies, for a thermal mean at 295 K, and Chambers's formula was summed over the electrons' semiclassical orbits on them, without magnetic breakdown. Except in any section on phonons, the scattering isn't calculated. Every state is assumed to have either the same mean free path λ or the same relaxation time, whose size then cancels from the weak-field Hall coefficient. The Hall tensors for assumed scattering in r²SCAN, PBEsol, LAK, HSE06 and r²SCAN with spin–orbit coupling, at 295 and 0 K, and any bands' parts of them, come instead from further runs, in which our own code summed the weak-field limit of Chambers's formula over the sheets' triangles, with no orbits. Those sheets were cut at the usual accuracy.", "definitions": "The Hall tensor R is that of E = (R B) × J, and is negative for electrons. Its mean is a third of its trace. The Hall density is 1/|eR|, from that mean, and counts the carriers only for a single round pocket. ρλ is the resistivity times an equal path, and its mean is that of the mean conductivity. The Hall mobility is the size of the mean R over the mean resistivity, so in an anisotropic metal it mixes directions. It's left out where the anisotropy is extreme, or puts it above the mobility for every choice of axes. The ballistic conductance is per area of the named plane. x lies along a, y in the plane of a and b, and z at right angles to both.", "tests": "Our tests, as shares of a Hall tensor's largest component (or of 0.5e-10 m³/C, if that is more), for assumed scattering: in the main method, finer meshes and sheets moved about 4,000 metals' tensors at 0 K by a median 0.3%, about one in 100 by over 10%, and the worst by 56%. Our own sum over the triangles stands in for the orbits where the usual sheets failed, where ρλ differs over tenfold between directions, or where the tensors at 0 and 295 K lie very far apart. In PBEsol, VASP with BoltzTraP2 repeated 131 cells of up to 8 atoms within a median 2.5% for equal paths and 5% for equal times, though a tenth were over about 20% off, and the worst 73%. The finer settings moved the mean transverse magnetoresistance at 100 T nm by a median 0.3% of itself and up to 20%, where it's over 0.001%. HSE06's k-mesh is twice as coarse as the others', and neither it nor the phonons' meshes were tested.", "lab_check": "Our Hall coefficients missed their lab check, which was fixed beforehand for equal paths. In 15 nonmagnetic compounds at room temperature, two of them silicides and none an aluminide, the main method's differed from the measured ones by a median 59%, with one sign wrong, and 5 of 14 elements' signs were wrong too. For equal times the compounds' differed by 57%, with no sign wrong. With the phonons' own scattering they differed by 39%, with no sign wrong, in the 14 that gave a value. Most of the measurements are of films or were read off figures, and three doubtful ones were left out. Other studies of three of our worst misses, which we looked for only afterwards, differ from those used by up to tenfold and lie nearer to ours, so these figures may overstate our errors up to twofold.", "series": ["Crystals in Amm2 with 2 C, 1 Ni and 1 X in the primitive cell: Hall coefficients"], "doubts": ["Some of these results are doubtful; see the notes after them."], "with_the_phonons'_scattering": {"method": "The linearised Boltzmann equation was solved at 295 K, at each functional's own 0 K lattice and without spin–orbit coupling, with harmonic phonons and their couplings from density-functional perturbation theory. It leaves out thermal expansion, anharmonicity, defects and all other scattering. The mean free path is ρλ over the resistivity, averaged over three axes.", "no_result": {"r²SCAN": "Its harmonic phonons have imaginary modes, of up to 9.4i meV, beside which the scattering has no converged value.", "PBEsol": "Its harmonic phonons have imaginary modes, of up to 5.8i meV, beside which the scattering has no converged value.", "RPBE": "Its harmonic phonons have imaginary modes, of up to 8.4i meV, beside which the scattering has no converged value."}}, "Hall_coefficient_at_295_K_for_assumed_scattering_1e-10_m3_C": {"r²SCAN": {"equal_mean_free_paths": {"field along a": 18.2, "field along b": -2.27, "field along c": -0.991, "mean": 4.96}, "equal_relaxation_times": {"field along a": 31.3, "field along b": 0.369, "field along c": 0.863, "mean": 10.9}}, "PBEsol": {"equal_mean_free_paths": {"field along a": 15.0, "field along b": -1.91, "field along c": -1.02, "mean": 4.01}, "equal_relaxation_times": {"field along a": 27.7, "field along b": 1.22, "field along c": 1.03, "mean": 10.0}}, "LAK": {"equal_mean_free_paths": {"field along a": 18.2, "field along b": -2.25, "field along c": -0.86, "mean": 5.04}, "equal_relaxation_times": {"field along a": 33.3, "field along b": 0.047, "field along c": 0.853, "mean": 11.4}}, "HSE06": {"equal_mean_free_paths": {"field along a": 32.6, "field along b": -3.2, "field along c": -1.12, "mean": 9.41}, "equal_relaxation_times": {"field along a": 40.0, "field along b": -1.05, "field along c": -0.058, "mean": 12.9}}, "r²SCAN with spin–orbit coupling": {"equal_mean_free_paths": {"field along a": 18.1, "field along b": -2.27, "field along c": -0.987, "mean": 4.95}, "equal_relaxation_times": {"field along a": 31.3, "field along b": 0.359, "field along c": 0.863, "mean": 10.8}}}, "its_mean_for_equal_paths": {"sign": "All 5 methods with a value have it positive, though they share that assumption.", "range_across_methods_1e-10_m3_C": 5.4, "as_percent_of_their_mean_size": 95.0}, "from_that_mean": {"r²SCAN": {"sign": "as of holes", "Hall_density_1e22_per_cm3": 1.26, "Hall_density_per_atom": 0.152, "Hall_mobility_for_each_nm_of_path_cm2_V_s": 2.36}, "PBEsol": {"sign": "as of holes", "Hall_density_1e22_per_cm3": 1.56, "Hall_density_per_atom": 0.188, "Hall_mobility_for_each_nm_of_path_cm2_V_s": 1.94}, "LAK": {"sign": "as of holes", "Hall_density_1e22_per_cm3": 1.24, "Hall_density_per_atom": 0.15, "Hall_mobility_for_each_nm_of_path_cm2_V_s": 2.38}, "HSE06": {"sign": "as of holes", "Hall_density_1e22_per_cm3": 0.663, "Hall_density_per_atom": 0.0803, "Hall_mobility_for_each_nm_of_path_cm2_V_s": 4.33}, "r²SCAN with spin–orbit coupling": {"sign": "as of holes", "Hall_density_1e22_per_cm3": 1.26, "Hall_density_per_atom": 0.153, "Hall_mobility_for_each_nm_of_path_cm2_V_s": 2.36}}, "by_band_in_r²SCAN_for_equal_paths": {"about": "The bands near the Fermi level, upwards in energy, but for those with next to no part. Two that a screw axis sticks together on a face of the zone count as one.", "bands": [{"percent_of_the_conductivity": 100.0, "part_of_the_mean_Hall_coefficient_1e-10_m3_C": 5.0}, {"percent_of_the_conductivity": 0.0, "part_of_the_mean_Hall_coefficient_1e-10_m3_C": -0.038}]}, "magnetoresistance": {"about": "The rise of the resistivity in a field, in % and to no finer than 0.001, for equal paths. It depends only on the field times the path. A mean is over fields and currents along x, y and z. These values have no lab check.", "transverse_mean": {"r²SCAN": {"100 T nm": 0.48, "1000 T nm": 22.0}, "PBEsol": {"100 T nm": 0.49, "1000 T nm": 23.0}, "LAK": {"100 T nm": 0.51, "1000 T nm": 23.0}, "HSE06": {"100 T nm": 0.42, "1000 T nm": 20.0}, "r²SCAN with spin–orbit coupling": {"100 T nm": 0.48, "1000 T nm": 22.0}}, "longitudinal_mean": {"r²SCAN": {"100 T nm": 0.19, "1000 T nm": 11.0}, "PBEsol": {"100 T nm": 0.21, "1000 T nm": 12.0}, "LAK": {"100 T nm": 0.19, "1000 T nm": 11.0}, "HSE06": {"100 T nm": 0.17, "1000 T nm": 10.0}, "r²SCAN with spin–orbit coupling": {"100 T nm": 0.19, "1000 T nm": 11.0}}, "in_r²SCAN_at_100_T_nm": {"field along x": {"current along x": 0.016, "current along y": 0.53, "current along z": 0.82}, "field along y": {"current along x": 0.024, "current along y": 0.16, "current along z": 0.98}, "field along z": {"current along x": 0.022, "current along y": 0.5, "current along z": 0.41}}}, "Fermi_surface": {"r²SCAN": {"rho_lambda_1e-16_ohm_m2": {"along a": 10.3, "along b": 34.2, "along c": 62.6, "mean": 21.0}, "mean_speed_1e5_m_s": 4.43, "ballistic_conductance_1e15_S_m2": {"(001)": 0.186, "(100)": 0.573, "(010)": 0.277, "(110)": 0.458, "(101)": 0.498, "(011)": 0.246, "(111)": 0.422}}, "PBEsol": {"rho_lambda_1e-16_ohm_m2": {"along a": 10.4, "along b": 34.0, "along c": 50.6, "mean": 20.7}, "mean_speed_1e5_m_s": 4.05, "ballistic_conductance_1e15_S_m2": {"(001)": 0.215, "(100)": 0.573, "(010)": 0.278, "(110)": 0.457, "(101)": 0.498, "(011)": 0.256, "(111)": 0.423}}, "LAK": {"rho_lambda_1e-16_ohm_m2": {"along a": 10.2, "along b": 34.1, "along c": 70.3, "mean": 21.2}, "mean_speed_1e5_m_s": 4.58, "ballistic_conductance_1e15_S_m2": {"(001)": 0.171, "(100)": 0.573, "(010)": 0.277, "(110)": 0.458, "(101)": 0.497, "(011)": 0.243, "(111)": 0.421}}, "HSE06": {"rho_lambda_1e-16_ohm_m2": {"along a": 10.0, "along b": 34.8, "along c": 104.0, "mean": 21.7}, "mean_speed_1e5_m_s": 6.0, "ballistic_conductance_1e15_S_m2": {"(001)": 0.131, "(100)": 0.574, "(010)": 0.276, "(110)": 0.455, "(101)": 0.496, "(011)": 0.233, "(111)": 0.417}}, "r²SCAN with spin–orbit coupling": {"rho_lambda_1e-16_ohm_m2": {"along a": 10.3, "along b": 34.2, "along c": 62.7, "mean": 21.0}, "mean_speed_1e5_m_s": 4.43, "ballistic_conductance_1e15_S_m2": {"(001)": 0.185, "(100)": 0.573, "(010)": 0.277, "(110)": 0.458, "(101)": 0.498, "(011)": 0.246, "(111)": 0.422}}}, "at_0_K": {"Hall_coefficient_1e-10_m3_C": {"r²SCAN": {"equal_mean_free_paths": {"field along a": 21.1, "field along b": -2.46, "field along c": -1.09, "mean": 5.84}, "equal_relaxation_times": {"field along a": 32.3, "field along b": 0.314, "field along c": 0.859, "mean": 11.2}}}, "largest_change_of_a_component_with_finer_meshes_and_sheets_in_r²SCAN": {"equal_mean_free_paths": {"1e-10_m3_C": 0.045, "percent_of_the_largest_component": 0.2}, "equal_relaxation_times": {"1e-10_m3_C": 0.036, "percent_of_the_largest_component": 0.1}}}, "copper_calculated_likewise": {"Hall_coefficient_at_295_K_1e-10_m3_C": {"with_the_phonons'_scattering": {"r²SCAN": -0.399, "PBEsol": -0.389, "RPBE": -0.477}, "equal_mean_free_paths": {"r²SCAN": -0.357, "PBEsol": -0.358, "LAK": -0.35, "HSE06": -0.375}, "equal_relaxation_times": {"r²SCAN": -0.452, "PBEsol": -0.453, "LAK": -0.444, "HSE06": -0.472}}, "transverse_magnetoresistance_at_100_T_nm_percent": {"r²SCAN": 0.027, "PBEsol": 0.027, "LAK": 0.027, "HSE06": 0.028}}, "structure_in_r²SCAN": {"conventional_cell": {"lengths_A": [3.6119, 4.4832, 5.9812], "angles_deg": [90.0, 90.0, 90.0]}, "primitive_vectors_A": [[3.6119, 0.0, 0.0], [0.0, 2.2416, 2.9906], [0.0, -2.2416, 2.9906]], "fractional_sites": [["Y", 0.0, 0.0001, 0.0001], ["Ni", 0.5, 0.3902, 0.3902], ["C", 0.5, 0.8524, 0.5477], ["C", 0.5, 0.5477, 0.8524]]}, "notes_on_the_results": {"doubts": ["Its lattice has imaginary harmonic phonons at 295 K in r²SCAN, PBEsol and RPBE, of up to 9.4i meV. Whether the real crystal keeps this structure wasn't calculated. In PBEsol the program warned that its phonons hadn't converged with their meshes.", "For a field along at least one axis, the Hall coefficient's sign depends on the scattering.", "In r²SCAN its ρλ differs 6.1-fold between directions, so a polycrystal's Hall coefficient can lie far from this mean."]}, "run_times": ["r²SCAN relaxation of the crystal, with a search for lower electronic states, in our DFT code (4 atoms): 154 s on 32 vCPUs (Intel Xeon).", "r²SCAN Fermi sheets at 295 K, with their orbits in a magnetic field, in our DFT code (4 atoms): 26 s on 16 vCPUs (AMD EPYC).", "r²SCAN Fermi sheets at 0 K, with their orbits in a magnetic field, in our DFT code, 2 runs (4 atoms): 33 to 40 s each on 16 vCPUs (Intel Xeon).", "PBEsol Fermi sheets at 295 K, with their orbits in a magnetic field, in our DFT code (4 atoms): 25 s on 16 vCPUs (Intel Xeon).", "LAK Fermi sheets at 295 K, with their orbits in a magnetic field, in our DFT code (4 atoms): 21 s on 16 vCPUs (AMD EPYC).", "HSE06 Fermi sheets at 295 K, with their orbits in a magnetic field, in our DFT code (4 atoms): 38 s on 16 vCPUs (AMD EPYC).", "r²SCAN with spin–orbit coupling Fermi sheets at 295 K, with their orbits in a magnetic field, in our DFT code (4 atoms): 43 s on 16 vCPUs (AMD EPYC).", "r²SCAN phonons and their Hall coefficient, in our DFT code (4 atoms): 535 s on 32 vCPUs (AMD EPYC).", "PBEsol relaxation of the crystal, with a search for lower electronic states, in our DFT code (4 atoms): 71 s on 32 vCPUs (Intel Xeon).", "PBEsol phonons and their Hall coefficient, in our DFT code (4 atoms): 551 s on 32 vCPUs (AMD EPYC 9755).", "RPBE relaxation of the crystal, with a search for lower electronic states, in our DFT code (4 atoms): 41 s on 32 vCPUs (AMD EPYC).", "RPBE phonons and their Hall coefficient, in our DFT code (4 atoms): 401 s on 32 vCPUs (AMD EPYC).", "r²SCAN Fermi sheets at 295 K, for the sum over their triangles, in our DFT code (4 atoms): 30 s on 16 vCPUs (AMD EPYC).", "PBEsol Fermi sheets at 295 K, for the sum over their triangles, in our DFT code (4 atoms): 32 s on 16 vCPUs (AMD EPYC).", "LAK Fermi sheets at 295 K, for the sum over their triangles, in our DFT code (4 atoms): 51 s on 16 vCPUs (AMD EPYC).", "HSE06 Fermi sheets at 295 K, for the sum over their triangles, in our DFT code (4 atoms): 130 s on 16 vCPUs (Intel Xeon).", "r²SCAN with spin–orbit coupling Fermi sheets at 295 K, for the sum over their triangles, in our DFT code (4 atoms): 147 s on 16 vCPUs (Intel Xeon).", "r²SCAN Fermi sheets at 0 K, for the sum over their triangles, in our DFT code (4 atoms): 68 s on 16 vCPUs (Intel Xeon)."]}